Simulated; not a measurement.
{"formula": "Ti2GaAl2", "space_group": "P4/m", "property": "Bader charges", "method": {"name": "r²SCAN, with Bader's analysis of the density", "program": "our DFT code", "known_error": "In our tests on over 100 crystals, our DFT code's and VASP's mean charges of an element differed by 0.01 e in the median, and by about 0.3 e at most, in perchlorates, where our DFT code's match a calculation with all the electrons."}, "notes": ["Sites are numbered by element in the order of the structure's list, and are given only where an element's atoms differ by 0.05 e or more.", "A Bader charge is not an oxidation state: in a salt it's usually smaller, and in an alloy it also counts how the atoms share the space.", "Our own script averages the atoms' charges, and gives any maximum of the density on a bond between two like atoms of a non-metal or metalloid to those atoms.", "Electrons between the atoms, as in an electride, count as an atom's unless the density has a maximum there."], "structure": {"cell": {"a": 6.273, "c": 3.997}, "sites": [["Ti", "4j", 0.1966, 0.3763, 0], ["Ga", "1a", 0, 0, 0], ["Ga", "1d", 0.5, 0.5, 0.5], ["Al", "4k", 0.1019, 0.6879, 0.5]], "relaxed_in": "r²SCAN", "starting_structure": "a calculated one from the Open Quantum Materials Database"}, "values": {"mean_charges_e": {"Ti": 0.9, "Ga": -1.14, "Al": -0.33}, "charges_of_unlike_sites_e": {"Ga1": -1.04, "Ga2": -1.23}, "mean_basin_volumes_Å3": {"Ti": 12.3, "Ga": 20.3, "Al": 16.8}}, "ground_state": {"method": "r²SCAN", "program": "our DFT code", "energy_above_hull_meV_per_atom": 15, "magnetic_order": "none"}, "run_times": {"this_property": ["Our DFT code, r²SCAN single point with Bader charges (10 atoms, 576 k-points): 29 s on 4 vCPUs (AMD EPYC)."]}}